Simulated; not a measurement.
{"formula": "SrTl3", "space_group": "Pm-3m", "property": "relaxed structure and formation energy", "method": {"name": "r²SCAN", "program": "our DFT code", "known_error": "On alloys and other crystals with few anions or none in our tests, it missed measured formation enthalpies by 0.05 eV per atom and volumes by 1.5% on average. Its competing phases and elements may have used one too. Put on one zero, their energies agreed within 0.13 meV per atom in nine of ten, but about one magnetic run in fifty ended in another state."}, "notes": ["A learned potential took the relaxation's first steps, and DFT finished it. No distortion of lower symmetry was looked for, except any that an order of spins or orbitals brings, so the crystal may be unstable against one.", "The values with spin–orbit coupling rest on a further run, with no atom moved. All the others leave it out. In our tests on six compounds, our DFT code and VASP differed by 0.01 eV per atom on average in the coupling's effect on the formation energy.", "The hull is built from a list of measured and predicted phases of these elements, in the same method. Most of those were relaxed by a learned potential and then loosely by DFT, which in a few left the potential's cell as it was.", "Without spin–orbit coupling, which lowers free atoms of Tl, Pb, Bi and Po, the cohesive energy is too high.", "The states at the Fermi level are averaged over about 0.1 eV.", "The formation energy is relative to fcc Sr (ferromagnetic in r²SCAN, unlike the real metal; the moments lower that metal by about 8 meV per Sr atom) and hcp Tl.", "The relaxed crystal is itself among the listed phases, one from the Materials Project."], "caution": "Some of these results are doubtful; see the notes after them.", "values": {"formation_energy_eV_per_atom": -0.306, "energy_above_hull_meV_per_atom": 30, "cohesive_energy_eV_per_atom": 2.32, "band_gap_eV": 0.0, "states_at_fermi_level_per_eV_per_atom": 0.55, "unenhanced_sommerfeld_coefficient_mJ_per_K2_per_mol_of_atoms": 1.3, "density_g_per_cm3": 9.61, "volume_Å3_per_atom": 30.27, "magnetic_order": "none", "formation_energy_with_spin_orbit_eV_per_atom": -0.357, "band_gap_with_spin_orbit_eV": 0.0, "states_at_fermi_level_with_spin_orbit_per_eV_per_atom": 0.34, "dimensions_of_bonding": 3, "is_polar": false, "nearest_neighbours_Å": {"Sr–Tl": 3.5}, "neighbours": {"Sr": "12 Tl at 3.50 Å [cuboctahedron]", "Tl": "4 Sr at 3.50 Å and 8 Tl at 3.50 Å [cuboctahedron]"}, "lowest_mixture_of_other_formulas": [{"formula": "SrTl2", "space_group": "P6_3/mmc", "share_of_atoms": 0.75, "formation_energy_eV_per_atom": -0.447, "structure_is_from": "the Materials Project"}, {"formula": "Tl", "share_of_atoms": 0.25}], "energy_above_that_mixture_meV_per_atom": 30}, "structure": {"cell": {"a": 4.947}, "sites": [["Sr", "1a", 0, 0, 0], ["Tl", "3c", 0, 0.5, 0.5]], "relaxed_in": "r²SCAN", "before_relaxation": {"source": "a calculated one from the Materials Cloud three-dimensional crystals database, as copied in the data set Massive Atomic Diversity", "space_group": "Pm-3m", "cell": {"a": 4.876}, "sites": [["Sr", "1a", 0, 0, 0], ["Tl", "3c", 0, 0.5, 0.5]]}}, "notes_on_the_results": {"notes": ["Another structure of this formula, one from the Materials Project in space group P6_3/mmc, lies 11 meV per atom below the crystal. That structure has a formation energy of −0.317 eV per atom and 30.4 Å³ per atom, and is listed with 8 atoms in its primitive cell. On its own mesh of k-points, that structure's gap is zero in r²SCAN.", "No lower state came from starting with parallel or opposed spins.", "Spin–orbit coupling's change in the states at the Fermi level is so large that it may come from a sharp peak in the density of states, and is then unreliable."]}, "run_times": {"relaxation_and_ground_state": ["Our DFT code, r²SCAN single point, 8 runs: from 6 s (4 atoms, 256 k-points, light settings) to 19 s (8 atoms, 128 k-points, spin-polarised, light settings) on 4 vCPUs (AMD EPYC), summing to 83 s.", "Our DFT code, r²SCAN relaxation, 2 runs (4 atoms): 8 s (500 k-points, 2 steps) and 18 s (2,048 k-points, 4 steps) on 4 vCPUs (AMD EPYC).", "Our DFT code, r²SCAN single point with band energies (4 atoms, 500 k-points, bands at 100 k-points): 8 s on 4 vCPUs (AMD EPYC).", "Our DFT code, r²SCAN single point with density of states (4 atoms, 1,372 k-points): 8 s on 4 vCPUs (AMD EPYC).", "Our DFT code, r²SCAN+SOC single point with density of states (4 atoms, 1,372 k-points): 8 s on 16 vCPUs (AMD EPYC).", "Together these used 10 vCPU-minutes."]}}